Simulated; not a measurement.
{"formula": "CuGe2P3", "space_group": "Cc", "property": "Seebeck coefficient against doping and temperature", "of": {"carriers": "holes"}, "method": {"name": "Boltzmann equation at a constant relaxation time, on HSE06's bands with spin–orbit coupling, as our own script fitted them to its levels and r²SCAN's", "program": "The DFT code and BoltzTraP2 26.3.1", "known_error": "In our tests on 16 doped crystals with gaps under 1 eV in r²SCAN, it missed 66 measured coefficients by 20 μV/K in the median, and nine in ten by under 70."}, "notes": ["BoltzTraP2 interpolated the bands from 682 k-points that symmetry leaves distinct, and misses further points near the edges by about 2 meV.", "The undoped values hang on the gap, and the coefficient above all on the assumption that electrons and holes have the same relaxation time. At 300 and 600 K they hold only for a perfect crystal, since a real one's defects can outnumber so few carriers. At 300 K the coefficient can be tens of μV/K off, since the sums count no state over 18 kT from the Fermi level.", "Each mass is that of one parabolic band with as many holes and the same conductivity or Seebeck coefficient. Those are of the holes alone, and count the undoped crystal's own among them.", "The values without an axis are for grains of all orientations side by side. In so low a symmetry the axes are the conductivity's principal ones, which are found anew at each doping and temperature.", "While one sign of carrier conducts, the coefficient depends on how the relaxation time changes with energy, and not on its length. The second set of values has scattering in proportion to the density of states, which in doped crystals missed measurements by more, nearly always falling short, and sometimes had the wrong sign.", "Doping only moves the Fermi level in the static crystal's bands, which is crude at 10²¹ per cm³. Phonon drag and polarons are left out, and whether the crystal can be so doped or so heated isn't calculated."], "caution": "Some of these results are doubtful; see the notes after them.", "structure": {"cell": {"a": 6.535, "b": 11.348, "c": 6.549, "beta": 109.2}, "sites": [["Cu", "4a", 0, 0.0843, 0], ["Ge", "4a", 0.0035, 0.2477, 0.4945], ["Ge", "4a", 0.4824, 0.0823, 0.493], ["P", "4a", 0.1103, 0.078, 0.3638], ["P", "4a", 0.1195, 0.2469, 0.8781], ["P", "4a", 0.1354, 0.4179, 0.3748]], "relaxed_in": "r²SCAN", "starting_structure": "a calculated one from the Alexandria database"}, "values": {"net_doping_per_cm3": [1e+18, 1e+19, 1e+20, 1e+21], "seebeck_coefficient_microvolt_per_K": {"300 K": [409, 224, 92, 30], "600 K": [526, 336, 167, 60], "900 K": [222, 395, 222, 88]}, "seebeck_coefficient_with_scattering_by_density_of_states_microvolt_per_K": {"300 K": [326, 149, 33, 4], "600 K": [430, 246, 88, 13], "900 K": [10, 293, 136, 27]}, "seebeck_coefficient_by_axis_microvolt_per_K": {"best conducting": {"300 K": [406, 221, 87, 20], "600 K": [519, 327, 156, 43], "900 K": [317, 384, 205, 67]}, "second": {"300 K": [414, 228, 130, 39], "600 K": [572, 392, 216, 77], "900 K": [37, 435, 270, 110]}, "third": {"300 K": [434, 252, 90, 54], "600 K": [531, 348, 186, 98], "900 K": [25, 420, 265, 131]}}, "conductivity_over_relaxation_time_1e18_per_ohm_m_s": {"300 K": [0.11, 1.1, 8.9, 59], "600 K": [0.092, 0.91, 8.2, 58], "900 K": [0.16, 0.8, 7.4, 56]}, "conductivity_over_relaxation_time_by_axis_1e18_per_ohm_m_s": {"best conducting": {"300 K": [0.28, 2.6, 22, 110], "600 K": [0.22, 2.2, 19, 110], "900 K": [0.33, 1.8, 16, 100]}, "second": {"300 K": [0.029, 0.29, 2.8, 39], "600 K": [0.029, 0.29, 3.2, 39], "900 K": [0.094, 0.34, 3.5, 38]}, "third": {"300 K": [0.024, 0.24, 2.4, 28], "600 K": [0.026, 0.25, 2.4, 29], "900 K": [0.07, 0.25, 2.5, 29]}}, "undoped_seebeck_coefficient_microvolt_per_K": {"300 K": -68, "600 K": -62, "900 K": -53}, "undoped_seebeck_coefficient_with_scattering_by_density_of_states_microvolt_per_K": {"300 K": -336, "600 K": -275, "900 K": -206}, "undoped_seebeck_coefficient_by_axis_microvolt_per_K": {"best conducting": {"300 K": 333, "600 K": 119, "900 K": 45}, "second": {"300 K": -741, "600 K": -306, "900 K": -160}, "third": {"300 K": -662, "600 K": -375, "900 K": -245}}, "undoped_conductivity_over_relaxation_time_1e18_per_ohm_m_s": {"300 K": 6.3e-06, "600 K": 0.0097, "900 K": 0.15}, "undoped_conductivity_over_relaxation_time_by_axis_1e18_per_ohm_m_s": {"best conducting": {"300 K": 1.2e-05, "600 K": 0.018, "900 K": 0.27}, "second": {"300 K": 3.9e-06, "600 K": 0.0064, "900 K": 0.1}, "third": {"300 K": 3.4e-06, "600 K": 0.0052, "900 K": 0.081}}, "undoped_carriers_of_each_sign_per_cm3": {"300 K": 27000000000000.0, "600 K": 4.6e+16, "900 K": 8.2e+17}, "fermi_level_below_the_valence_band_top_eV": {"300 K": [-0.05, 0.01, 0.13, 0.39], "600 K": [-0.18, -0.05, 0.1, 0.38], "900 K": [-0.3, -0.15, 0.05, 0.36]}, "conductivity_mass_in_electron_masses": {"300 K": [0.26, 0.27, 0.32, 0.47], "600 K": [0.31, 0.31, 0.34, 0.49], "900 K": [0.35, 0.36, 0.38, 0.51]}, "seebeck_mass_in_electron_masses": {"300 K": [0.52, 0.55, 0.7, 0.99], "600 K": [0.66, 0.68, 0.77, 1.0], "900 K": [0.77, 0.78, 0.83, 1.0]}, "highest_power_factor_over_relaxation_time_1e10_W_per_m_K2_s": {"300 K": 7.9, "600 K": 25, "900 K": 46}, "doping_at_that_power_factor_per_cm3": {"300 K": 2e+20, "600 K": 2e+20, "900 K": 4e+20}, "seebeck_coefficient_at_that_power_factor_microvolt_per_K": {"300 K": 70, "600 K": 117, "900 K": 128}, "with_a_coefficient_of_at_least_100_microvolt_per_K": {"highest_power_factor_over_relaxation_time_1e10_W_per_m_K2_s": {"300 K": 7.5}, "doping_at_that_power_factor_per_cm3": {"300 K": 8e+19}, "seebeck_coefficient_at_that_power_factor_microvolt_per_K": {"300 K": 101}}, "gap_of_these_bands_eV": 0.64}, "ground_state": {"method": "r²SCAN", "program": "dft", "energy_above_hull_meV_per_atom": 0, "magnetic_order": "none"}, "notes_on_the_results": {"notes": ["The bands are r²SCAN's, corrected by a fit to HSE06's own levels at 40 k-points. Near the edges the fit misses a point that is left out of it by about 6 meV, on average.", "The bands have a gap of 0.64 eV, against a gap of 0.18 eV in r²SCAN with spin–orbit coupling.", "Within 0.3 eV of their top, the valence bands have maxima at Γ (one valley) and at Γ (one valley, 0.26 eV lower).", "The undoped crystal's own electrons and holes change the coefficient by 10 μV/K or more up to 10¹⁹ per cm³ at 900 K, and the second set's often at heavier doping and lower temperature too. Those values hang on the gap, and on giving electrons and holes the same relaxation time.", "The highest power factor is sought among the dopings of 10¹⁷ to 10²¹ per cm³ that give the coefficient the carriers' own sign, and leave the Fermi level within 0.5 eV of the gap. At 300 K its coefficient is under 100 μV/K in size, so the carriers' own conduction of heat would leave a poor thermoelectric.", "The remaining notes are on the crystal's structure and ground state.", "In r²SCAN, a gap as narrow as this crystal's is often half the real one, or less."]}, "run_times": {"this_property": ["r²SCAN+SOC single point with band energies, 12 runs (12 atoms, 100 k-points): from 20 s (bands at 7 k-points) to 66 s (bands at 110 k-points) on 16 vCPUs (AMD EPYC), summing to 8.2 min.", "Gaussian-process model of a hybrid's correction to the bands, 3 runs: 4 to 5 s each on 4 vCPUs (AMD EPYC), summing to 14 s.", "HSE06+SOC single point with band energies, 2 runs (12 atoms, 3×3×3 k-mesh, light settings): 3.3 min (bands at 12 k-points) and 3.6 min (bands at 18 k-points) on 16 vCPUs (AMD EPYC).", "BoltzTraP2, band interpolation and Boltzmann transport (12 atoms, 14 bands, 682 irreducible k-points): 42 s on 4 vCPUs (AMD EPYC).", "BoltzTraP2, band interpolation and search for valleys (12 atoms, 14 bands, 682 irreducible k-points): 35 s on 4 vCPUs (AMD EPYC).", "Together these used 4.2 vCPU-hours."]}}